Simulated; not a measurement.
{"material": "amorphous SiO₂/largely crystalline HfO₂ with an oxide layer of 75% Nb and 25% Mo", "family": "dipole layers between amorphous silica and largely crystalline hafnia", "design": {"dopant": "Mo", "codopant": "Nb", "share": 75}, "added_cations_1e14_per_cm2": {"Mo": 1.81, "Nb": 5.44}, "method": "Learned potentials made this structure. NEP89 quenched the two films, and PET-MAD relaxed them, and then, with every mass set to 25 u, melted the middle of the stack at 5000 K, held it at 3200 K for 4.5 ps, cooled it to 1400 K in 9 ps and then to 100 K, and relaxed it. r²SCAN at 500 eV (PAW, Γ point, dipole correction) then relaxed it for up to 12 steps, towards 0.12 eV/Å. Atoms tagged 0 stayed where the potentials put them, and those tagged 2 moved as one body. The undoped stacks' and crystalline oxides' values were calculated beforehand in the DFT code, with the same PAW files. A threshold shift is the vacuum step of a blank, which is the same stack with a layer of HfO₂, less this stack's.", "check_against_measurements": "This method missed its check: for six elements, differences between mean shifts were 0.32 V off, where 0.25 was allowed and predicting no change gives 0.44. That supports a large change's direction, and not its size. The other quantities are unchecked. No measured shift was compared for Mo. No measured shift was compared for Nb.", "limits": "There is no silicon channel, gate metal or fixed charge, and the layer was put at the interface by hand. The potentials have no explicit long-range electrostatics. PET-MAD's energies favour large dipoles more than r²SCAN's do, so it probably exaggerates differences between layers. The slab's free faces can set its gap. The melt's height is fixed by an assumed volume for each oxide, which the added thickness mostly repeats.", "note": "This is one small glass. Its step scatters from glass to glass by 0.6 to 1.2 V, depending on the layer, so only the mean of many is a prediction. A state's shares are as the DFT code divides it among the atoms, and another division would give other shares.", "zero_of_the_shifts": "The blank only adds HfO₂ to HfO₂, which should shift nothing, yet its vacuum step lies 0.26 ± 0.05 V from that of the stack with no layer, for an unknown cause. So the zero of these shifts is unsure by about that much, and those from the blank were mostly more negative than the measured ones. This layer's mean shift is negative from the blank and positive from the stack with no layer, so the calculation doesn't show which way it moves a threshold.", "threshold_shift_of_all_cells_V": {"mean": -0.178, "standard_error": 0.065, "cells": 124, "mean_from_the_stack_with_no_layer": 0.084}, "r2SCAN": {"vacuum_step_hafnia_less_silica_eV": -0.431, "slab_gap_eV": 1.783, "highest_filled_state_shares": {"Si": 0.0, "O": 0.95, "Hf": 0.05, "Nb": 0.0, "Mo": 0.0}, "lowest_empty_state_shares": {"Si": 0.03, "O": 0.36, "Hf": 0.0, "Nb": 0.01, "Mo": 0.6}, "threshold_shift_V": -0.835, "largest_force_left_eV_per_angstrom": 0.079, "dopants": {"Mo": {"effective_coordination_number": 4.06, "oxygen_bond_angstrom": 1.813, "share_of_its_oxygens_on_Si": 0.5, "share_of_its_oxygens_on_Hf": 0.4}, "Nb": {"effective_coordination_number": 4.9, "oxygen_bond_angstrom": 1.933, "share_of_its_oxygens_on_Si": 0.24, "share_of_its_oxygens_on_Hf": 0.72}}, "Si_O_Si_bridges": 41, "oxygens_on_one_Si": 14, "O_O_bonds": 0}, "structure_from_the_learned_potentials": {"cell_angstrom": [10.5, 10.5, 30.0], "elements": "Si O Si O O O O O O Si O O Si O O O Si O O O Si O O O Si O O O O O Si O Si Si Si Si Si Si O O O O O Si Si O O O Si O O Si O Si Si O O Si O Si O O O O Si O O O O O Si O O O O Hf O O O O Hf O O Hf O Hf Hf O O O O O Hf O Hf O Hf O Hf Hf Hf O Hf O Hf O Hf O Hf O O Hf O O Hf O Hf O O O O O O Hf Hf Hf Hf O O O O Hf O O O O O O O O O Hf O O O O Nb O O O O Nb O O O O Mo Mo O O O O O O O Nb O Nb O O O Nb Nb", "tags": "11010110011110111000000011111010111100011100100100101001100110111001000112222112122212121111211211121212221122211211221112111221122222221111221211111111111111111111111111111", "positions_angstrom": [[7.85, 1.058, 11.472], [5.407, 0.7, 14.108], [9.562, 9.841, 6.494], [0.565, 6.04, 10.697], [8.583, 8.67, 5.885], [1.538, 3.84, 12.46], [9.151, 0.252, 11.004], [3.155, 3.699, 8.049], [9.185, 4.072, 5.789], [3.924, 3.209, 15.816], [2.888, 10.432, 10.362], [7.964, 1.826, 12.886], [7.984, 7.539, 9.61], [2.905, 9.26, 7.781], [2.272, 7.947, 10.012], [5.458, 3.406, 9.674], [2.22, 9.391, 9.284], [1.441, 1.63, 7.484], [7.373, 2.01, 5.968], [2.531, 6.176, 7.498], [7.741, 3.559, 6.42], [5.068, 5.57, 7.778], [2.299, 7.861, 5.558], [6.284, 1.317, 8.24], [1.912, 0.137, 11.703], [1.51, 3.006, 9.807], [9.313, 8.366, 10.033], [4.072, 4.281, 11.944], [6.59, 0.042, 11.605], [8.574, 0.166, 7.51], [7.281, 5.178, 12.798], [7.752, 3.458, 8.075], [2.133, 6.514, 10.722], [6.761, 2.627, 9.065], [5.268, 3.428, 11.297], [6.487, 7.929, 12.395], [7.122, 0.737, 6.983], [2.515, 6.272, 5.881], [0.587, 4.054, 7.504], [0.659, 9.609, 20.905], [9.26, 9.605, 15.498], [3.197, 5.601, 9.877], [2.121, 0.061, 5.58], [1.067, 1.28, 5.915], [9.572, 5.383, 10.853], [4.037, 5.784, 5.404], [10.129, 0.573, 5.581], [0.679, 9.967, 9.313], [3.575, 5.255, 8.333], [0.416, 9.106, 7.005], [7.623, 2.138, 10.313], [7.108, 8.424, 6.584], [9.88, 3.762, 10.985], [5.492, 5.781, 6.218], [1.964, 9.177, 6.455], [6.916, 7.792, 10.82], [6.637, 4.093, 11.806], [1.657, 3.068, 8.22], [7.347, 8.009, 8.144], [0.806, 3.006, 11.244], [8.579, 5.986, 9.67], [6.373, 9.893, 6.425], [2.569, 6.417, 12.329], [1.018, 1.485, 11.73], [10.172, 9.615, 10.546], [0.985, 2.749, 5.206], [1.237, 5.369, 5.333], [4.892, 1.917, 11.784], [6.233, 7.219, 5.952], [6.572, 4.59, 5.892], [0.334, 4.105, 5.903], [8.726, 5.706, 12.22], [9.98, 1.294, 18.962], [2.374, 8.212, 22.973], [0.611, 3.279, 24.788], [4.123, 7.099, 23.26], [5.869, 5.692, 22.774], [2.223, 1.382, 19.024], [4.002, 1.564, 21.108], [7.627, 0.472, 24.725], [5.86, 0.702, 20.622], [4.119, 3.283, 24.787], [0.618, 0.47, 24.731], [4.117, 1.848, 23.262], [9.395, 3.881, 16.004], [0.623, 7.096, 23.267], [9.273, 5.502, 20.658], [7.615, 3.282, 24.784], [2.709, 3.727, 19.788], [9.446, 9.304, 19.269], [2.477, 9.035, 19.272], [5.042, 0.607, 18.683], [9.365, 4.432, 24.362], [9.309, 6.727, 18.91], [6.352, 0.663, 17.048], [2.361, 0.436, 22.777], [9.354, 0.328, 20.67], [4.392, 9.585, 20.854], [8.921, 5.379, 17.235], [2.365, 4.431, 24.362], [2.452, 0.167, 20.669], [5.867, 2.963, 22.967], [0.649, 8.188, 19.423], [4.116, 5.723, 24.728], [0.613, 1.845, 23.26], [4.129, 8.531, 24.788], [7.676, 8.147, 19.385], [0.663, 6.812, 21.002], [5.868, 4.433, 24.356], [7.623, 8.532, 24.786], [5.874, 8.216, 22.965], [4.174, 8.054, 19.673], [0.644, 1.65, 21.122], [9.366, 5.692, 22.781], [2.267, 5.413, 20.709], [3.008, 6.908, 16.236], [9.376, 9.684, 24.357], [9.376, 8.213, 22.973], [4.322, 4.129, 14.543], [7.452, 1.725, 18.392], [7.347, 9.766, 20.506], [0.628, 8.528, 24.794], [7.576, 1.614, 15.697], [3.923, 2.484, 18.693], [0.788, 2.846, 15.718], [7.618, 1.848, 23.256], [5.876, 9.681, 24.357], [7.904, 7.065, 21.054], [0.503, 4.273, 20.759], [5.87, 0.439, 22.774], [7.614, 5.724, 24.734], [7.623, 7.099, 23.261], [4.12, 0.472, 24.73], [2.364, 2.96, 22.976], [9.372, 0.438, 22.77], [2.359, 5.687, 22.778], [3.538, 4.181, 17.145], [9.396, 4.022, 18.934], [3.877, 6.688, 21.04], [8.033, 6.96, 16.259], [0.617, 5.72, 24.738], [2.374, 9.681, 24.362], [7.696, 1.669, 21.084], [9.365, 2.966, 22.968], [7.146, 4.713, 17.968], [7.826, 9.667, 17.521], [0.672, 2.84, 19.386], [1.831, 4.78, 15.069], [5.111, 8.814, 12.553], [0.424, 6.087, 16.859], [0.195, 1.125, 16.487], [9.811, 10.228, 17.296], [1.108, 3.544, 17.669], [0.564, 8.932, 17.455], [10.203, 2.438, 14.09], [6.074, 9.475, 15.834], [4.93, 0.218, 12.594], [2.141, 5.672, 16.954], [7.728, 4.324, 20.878], [0.77, 9.457, 11.779], [3.049, 0.127, 12.86], [2.676, 2.273, 15.415], [7.547, 8.479, 13.523], [4.928, 2.252, 16.704], [5.852, 7.812, 18.733], [2.873, 4.8, 13.313], [2.279, 6.345, 18.81], [7.347, 3.405, 19.281], [5.532, 3.036, 19.715], [7.521, 4.402, 14.191], [6.228, 6.403, 12.922], [8.415, 2.73, 14.513], [7.678, 8.629, 15.457]]}, "structure_after_r2SCAN": {"cell_angstrom": [10.5, 10.5, 30.0], "elements": "Si O Si O O O O O O Si O O Si O O O Si O O O Si O O O Si O O O O O Si O Si Si Si Si Si Si O O O O O Si Si O O O Si O O Si O Si Si O O Si O Si O O O O Si O O O O O Si O O O O Hf O O O O Hf O O Hf O Hf Hf O O O O O Hf O Hf O Hf O Hf Hf Hf O Hf O Hf O Hf O Hf O O Hf O O Hf O Hf O O O O O O Hf Hf Hf Hf O O O O Hf O O O O O O O O O Hf O O O O Nb O O O O Nb O O O O Mo Mo O O O O O O O Nb O Nb O O O Nb Nb", "tags": "11010110011110111000000011111010111100011100100100101001100110111001000112222112122212121111211211121212221122211211221112111221122222221111221211111111111111111111111111111", "positions_angstrom": [[7.939, 1.112, 11.489], [5.543, 0.761, 14.139], [9.562, 9.841, 6.494], [0.625, 6.142, 10.722], [8.583, 8.67, 5.885], [1.699, 3.989, 12.384], [9.264, 0.345, 11.032], [3.155, 3.699, 8.049], [9.185, 4.072, 5.789], [4.284, 3.419, 15.625], [2.948, 10.497, 10.334], [8.085, 1.919, 12.872], [8.032, 7.581, 9.604], [2.905, 9.26, 7.781], [2.329, 8.011, 9.996], [5.517, 3.426, 9.659], [2.258, 9.449, 9.281], [1.441, 1.63, 7.484], [7.373, 2.01, 5.968], [2.531, 6.176, 7.498], [7.741, 3.559, 6.42], [5.068, 5.57, 7.778], [2.299, 7.861, 5.558], [6.284, 1.317, 8.24], [2.008, 0.201, 11.7], [1.499, 3.023, 9.795], [9.331, 8.46, 10.027], [4.186, 4.359, 11.81], [6.704, 0.073, 11.633], [8.574, 0.166, 7.51], [7.372, 5.26, 12.803], [7.752, 3.458, 8.075], [2.194, 6.588, 10.706], [6.787, 2.616, 9.06], [5.399, 3.477, 11.282], [6.581, 7.998, 12.378], [7.122, 0.737, 6.983], [2.515, 6.272, 5.881], [0.587, 4.054, 7.504], [1.064, 9.858, 20.618], [9.579, 9.691, 15.237], [3.203, 5.634, 9.856], [2.121, 0.061, 5.58], [1.067, 1.28, 5.915], [9.649, 5.46, 10.873], [4.037, 5.784, 5.404], [10.129, 0.573, 5.581], [0.72, 10.022, 9.302], [3.575, 5.255, 8.333], [0.416, 9.106, 7.005], [7.669, 2.153, 10.3], [7.108, 8.424, 6.584], [9.961, 3.844, 11.036], [5.492, 5.781, 6.218], [1.964, 9.177, 6.455], [6.944, 7.822, 10.791], [6.754, 4.184, 11.776], [1.657, 3.068, 8.22], [7.347, 8.009, 8.144], [0.9, 3.088, 11.281], [8.667, 6.046, 9.669], [6.373, 9.893, 6.425], [2.722, 6.563, 12.274], [1.166, 1.571, 11.762], [10.236, 9.677, 10.553], [0.985, 2.749, 5.206], [1.237, 5.369, 5.333], [5.041, 1.981, 11.814], [6.233, 7.219, 5.952], [6.572, 4.59, 5.892], [0.334, 4.105, 5.903], [8.806, 5.819, 12.224], [10.334, 1.56, 18.697], [2.79, 8.481, 22.697], [1.027, 3.548, 24.512], [4.539, 7.368, 22.984], [6.284, 5.961, 22.498], [2.577, 1.597, 18.793], [4.415, 1.8, 20.792], [8.043, 0.741, 24.449], [6.305, 0.92, 20.311], [4.535, 3.552, 24.511], [1.033, 0.739, 24.455], [4.532, 2.117, 22.986], [9.742, 4.015, 15.81], [1.039, 7.365, 22.991], [9.638, 5.716, 20.415], [8.03, 3.551, 24.508], [3.06, 3.953, 19.55], [9.856, 9.535, 18.976], [2.884, 9.247, 19.006], [5.276, 0.77, 18.438], [9.781, 4.7, 24.086], [9.643, 6.912, 18.651], [6.602, 0.774, 16.858], [2.777, 0.704, 22.501], [9.766, 0.568, 20.39], [4.814, 9.798, 20.604], [9.238, 5.52, 17.026], [2.78, 4.7, 24.086], [2.891, 0.375, 20.408], [6.282, 3.232, 22.691], [1.061, 8.42, 19.161], [4.531, 5.992, 24.452], [1.028, 2.114, 22.984], [4.545, 8.8, 24.512], [8.09, 8.377, 19.141], [1.06, 7.054, 20.725], [6.284, 4.702, 24.08], [8.038, 8.8, 24.51], [6.289, 8.484, 22.689], [4.588, 8.286, 19.412], [1.024, 1.899, 20.86], [9.782, 5.96, 22.505], [2.652, 5.652, 20.47], [3.294, 7.063, 15.939], [9.792, 9.953, 24.082], [9.792, 8.482, 22.697], [4.628, 4.393, 14.375], [7.628, 1.672, 18.41], [7.784, 9.989, 20.284], [1.043, 8.797, 24.518], [8.001, 1.701, 15.693], [4.284, 2.702, 18.501], [1.129, 2.988, 15.488], [8.034, 2.116, 22.98], [6.291, 9.95, 24.081], [8.317, 7.302, 20.806], [0.888, 4.522, 20.525], [6.286, 0.708, 22.498], [8.03, 5.993, 24.458], [8.038, 7.368, 22.985], [4.535, 0.741, 24.454], [2.78, 3.228, 22.7], [9.787, 0.707, 22.494], [2.775, 5.956, 22.502], [3.871, 4.382, 16.944], [9.768, 4.215, 18.73], [4.271, 6.927, 20.761], [8.316, 7.083, 16.069], [1.033, 5.989, 24.463], [2.79, 9.95, 24.086], [8.127, 1.952, 20.829], [9.781, 3.235, 22.692], [7.518, 4.703, 17.671], [8.187, 9.792, 17.263], [1.053, 3.068, 19.167], [2.076, 4.91, 14.921], [5.211, 8.878, 12.583], [0.74, 6.258, 16.665], [0.613, 1.234, 16.227], [10.184, 10.345, 16.981], [1.46, 3.714, 17.413], [0.953, 9.073, 17.166], [10.437, 2.565, 13.907], [6.322, 9.542, 15.744], [5.045, 0.278, 12.625], [2.456, 5.86, 16.747], [8.063, 4.566, 20.616], [0.856, 9.526, 11.768], [3.166, 0.174, 12.84], [3.048, 2.486, 15.162], [7.721, 8.564, 13.401], [5.306, 2.466, 16.487], [6.276, 8.033, 18.499], [3.083, 4.947, 13.213], [2.657, 6.553, 18.551], [7.755, 3.504, 19.102], [5.91, 3.296, 19.466], [7.668, 4.463, 14.17], [6.322, 6.485, 12.946], [8.686, 2.851, 14.438], [7.952, 8.753, 15.322]]}, "run_times": ["melt and quench of 2 cells with the learned potential PET-MAD, 64 runs (173 atoms): 2,499 to 8,274 s each on 4 vCPUs (AMD EPYC, Intel Xeon).", "r²SCAN relaxation, 127 runs (173 atoms): 129 to 1,338 s each on 16 vCPUs (AMD EPYC, Intel Xeon).", "HSE06 single point, 4 runs (173 atoms): 445 to 1,099 s each on 16 vCPUs (AMD EPYC, Intel Xeon)."]}